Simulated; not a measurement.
{"formula": "WCrP", "space_group": "Pnma", "property": "plasma frequency and Fermi velocity", "method": {"name": "r²SCAN", "program": "The DFT code and BoltzTraP2 26.3.1", "known_error": "In our tests on 28 metals, its plasma frequencies missed the measured ones by 13% in the median and were mostly too high, most of all in the magnets Fe and FeSn, at 1.7 and 2.6 times the measured."}, "notes": ["BoltzTraP2 interpolated the bands from 812 irreducible k-points. The sums over the Fermi surface are at 300 K, without spin–orbit coupling. The plasma frequency is Drude's, unscreened. All electrons are taken to have one mean free path λ, which isn't calculated. Correlations that make electrons heavier are left out.", "These are the figures of the magnetic order that is given, and can change much with that order.", "The remaining notes are on the crystal's structure and ground state.", "r²SCAN puts the magnetic metals Cr, Fe and Co too low in energy beside many of their compounds, so one that has been made can seem unstable, most of all where that element is among its competing phases.", "r²SCAN can give a metal moments that are too large, or that the real one lacks, and can choose the wrong order."], "caution": "The crystal's structure or ground state is in some doubt; see the notes after the results.", "structure": {"cell": {"a": 6.241, "b": 3.409, "c": 7.207}, "sites": [["W", "4c", 0.0284, 0.25, 0.1609], ["Cr", "4c", 0.1437, 0.25, 0.5594], ["P", "4c", 0.2711, 0.25, 0.8636]], "relaxed_in": "r²SCAN", "starting_structure": "a calculated one from the Alexandria database"}, "values": {"plasma_frequency_eV": 1.92, "rms_fermi_velocity_1e5_m_per_s": 1.7, "resistivity_times_mean_free_path_1e-16_ohm_m2": 26.0, "lowest_plasma_frequency_eV": 1.11, "highest_plasma_frequency_eV": 2.63, "resistivity_times_mean_free_path_along_best_axis_1e-16_ohm_m2": 15.6, "resistivity_times_mean_free_path_along_worst_axis_1e-16_ohm_m2": 57.6}, "ground_state": {"method": "r²SCAN", "program": "dft", "energy_above_hull_meV_per_atom": 136, "magnetic_order": "antiferromagnetic"}, "notes_on_the_results": {"notes": ["The plasma frequency is 2.63 eV along b, 1.72 along c and 1.11 along a, with a root mean square of 1.92. On their own k-mesh, these sums have 0.62 states per eV and atom at the Fermi level.", "The resistivity times λ is 15.6 × 10⁻¹⁶ Ω m² along b, 29.5 along c and 57.6 along a, with a harmonic mean of 26.0.", "The remaining notes are on the crystal's structure and ground state.", "In its magnetic order, a distortion shifts atoms by up to 0.03 Å, which is averaged out in the structure that is given."]}, "run_times": {"this_property": ["r²SCAN single point with band energies, 8 runs (24 atoms, 288 k-points, spin-polarised): from 55 s (bands at 132 k-points) to 6.2 min (bands at 320 k-points) on 16 vCPUs, summing to 25 min.", "BoltzTraP2, band interpolation and Boltzmann transport, 4 runs (24 atoms): from 4 s (28 bands, 132 irreducible k-points) to 10 s (28 bands, 812 irreducible k-points) on 4 vCPUs (AMD EPYC), summing to 29 s.", "Together these used 6.7 vCPU-hours."]}}